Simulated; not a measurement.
{"series": "Binding of C₂H₃O₂⁻, to give Ag(I) with n × acetate, at a net charge of +1 − n", "what_changes": "the number of ligands, n", "about": "These values are gathered from the members' own records, and the series may have further members that aren't given here. A pair of members is compared in the methods that have both. The methods disagree on it if two put it in opposite orders, each by more than any stated margin, and it's otherwise too close to tell if one is within that margin. Signs are counted likewise. A percentage is null where the mean size is within the margin. Agreement between methods doesn't show that they're right.", "quantities": [{"quantity": "log₁₀ K of binding, with 12 outer waters", "methods_and_checks": ["Single points in def2-TZVPD and SMD water, with any CCSD(T) in a local approximation (DLPNO) and near its basis limit, on B3LYP-D4's structures and vibrations of the lowest forms that a learned potential proposed, at 25 °C. Any CCSD(T) has ωB97M-V's outer waters. All methods share their arrangements, which scatter by about 6 kJ/mol a solute, so small differences between members may be chance. Against 553 binding constants that were measured, or follow from measured constants, ωB97M-V's values with 12 outer waters were 2.5 powers of ten off on average (50% of their mean size), with a mean error of +1.8. The other methods' average misses were: PBE0-D3(BJ) 3.3, r²SCAN-D4 2.9, CCSD(T) 2.5 (on 131). Between like-charged cases that differ only in the ion or the ligand, the 2741 changes were off by 67% of their measured mean size, and 92% of the 1754 of a power of ten or more had the right sign. Within one oxidation state, the 2708 changes were off by 67% of their measured mean size, and 92% of the 1736 of a power of ten or more had the right sign. The check of ωB97M-V, whose marks were 2 powers of ten, 50% and 85%, was missed."], "members": [{"member": "n = 1", "note": "[Ag(H₂O)₄]⁺ + C₂H₃O₂⁻ ⇌ [Ag(C₂H₃O₂)(H₂O)₂] + 2 H₂O. Its record lists a doubt.", "ωB97M-V": 0.0, "PBE0-D3(BJ)": 1.3, "r²SCAN-D4": 0.2}, {"member": "n = 2", "note": "[Ag(C₂H₃O₂)(H₂O)₂] + C₂H₃O₂⁻ ⇌ [Ag(C₂H₃O₂)₂(H₂O)]⁻ + H₂O.", "ωB97M-V": 0.0, "PBE0-D3(BJ)": -0.4, "r²SCAN-D4": 0.2}], "agreement": {"margin": 0.5, "all methods": {"on_each_member's_sign": {"agree": 0, "disagree": 0, "too_close_to_tell": 2}, "on_each_pair's_order": {"agree": 0, "disagree": 0, "too_close_to_tell": 1}}, "PBE0-D3(BJ) against ωB97M-V": {"on_each_member's_sign": {"agree": 0, "disagree": 0, "too_close_to_tell": 2}, "on_each_pair's_order": {"agree": 0, "disagree": 0, "too_close_to_tell": 1}, "mean_difference": 0.45, "mean_absolute_difference_as_percent_of_the_mean_size": null, "mean_absolute_difference_in_changes_between_members_as_percent_of_their_mean_size": null}, "r²SCAN-D4 against ωB97M-V": {"on_each_member's_sign": {"agree": 0, "disagree": 0, "too_close_to_tell": 2}, "on_each_pair's_order": {"agree": 0, "disagree": 0, "too_close_to_tell": 1}, "mean_difference": 0.2, "mean_absolute_difference_as_percent_of_the_mean_size": null, "mean_absolute_difference_in_changes_between_members_as_percent_of_their_mean_size": null}}}, {"quantity": "log₁₀ K of binding, with no outer waters", "methods_and_checks": ["Single points in def2-TZVPD and SMD water, with any CCSD(T) in a local approximation (DLPNO) and near its basis limit, on B3LYP-D4's structures and vibrations of the lowest forms that a learned potential proposed, at 25 °C. Each species' form was chosen by ωB97M-V, allowing for outer waters, and so needn't be its lowest without them, or in another method. Against 553 binding constants that were measured, or follow from measured constants, ωB97M-V's values with no outer waters were 9.3 powers of ten off on average (185% of their mean size), with a mean error of +9.3. The other methods' average misses were: PBE0-D3(BJ) 10.0, r²SCAN-D4 10.1, LC-ωPBE-D3(BJ) 10.4, CCSD(T) 9.1 (on 188). Between like-charged cases that differ only in the ion or the ligand, the 2741 changes were off by 121% of their measured mean size, and 93% of the 1754 of a power of ten or more had the right sign. Within one oxidation state, the 2708 changes were off by 120% of their measured mean size, and 93% of the 1736 of a power of ten or more had the right sign. The check of ωB97M-V, whose marks were 2 powers of ten, 50% and 85%, was missed."], "members": [{"member": "n = 1", "note": "[Ag(H₂O)₅]⁺ + C₂H₃O₂⁻ ⇌ [Ag(C₂H₃O₂)(H₂O)₂] + 3 H₂O. Its record lists a doubt.", "ωB97M-V": 5.4, "PBE0-D3(BJ)": 6.1, "r²SCAN-D4": 6.2, "LC-ωPBE-D3(BJ)": 6.4, "CCSD(T)": 7.5}, {"member": "n = 2", "note": "[Ag(C₂H₃O₂)(H₂O)₂] + C₂H₃O₂⁻ ⇌ [Ag(C₂H₃O₂)₂]⁻ + 2 H₂O.", "ωB97M-V": 5.1, "PBE0-D3(BJ)": 5.9, "r²SCAN-D4": 6.5, "LC-ωPBE-D3(BJ)": 5.8, "CCSD(T)": 6.6}], "agreement": {"margin": 0.5, "all methods": {"on_each_member's_sign": {"agree": 2, "disagree": 0}, "on_each_pair's_order": {"agree": 0, "disagree": 0, "too_close_to_tell": 1}}, "PBE0-D3(BJ) against ωB97M-V": {"on_each_member's_sign": {"agree": 2, "disagree": 0}, "on_each_pair's_order": {"agree": 0, "disagree": 0, "too_close_to_tell": 1}, "mean_difference": 0.75, "mean_absolute_difference_as_percent_of_the_mean_size": 14.3, "mean_absolute_difference_in_changes_between_members_as_percent_of_their_mean_size": null}, "r²SCAN-D4 against ωB97M-V": {"on_each_member's_sign": {"agree": 2, "disagree": 0}, "on_each_pair's_order": {"agree": 0, "disagree": 0, "too_close_to_tell": 1}, "mean_difference": 1.1, "mean_absolute_difference_as_percent_of_the_mean_size": 21.0, "mean_absolute_difference_in_changes_between_members_as_percent_of_their_mean_size": null}, "LC-ωPBE-D3(BJ) against ωB97M-V": {"on_each_member's_sign": {"agree": 2, "disagree": 0}, "on_each_pair's_order": {"agree": 0, "disagree": 0, "too_close_to_tell": 1}, "mean_difference": 0.85, "mean_absolute_difference_as_percent_of_the_mean_size": 16.2, "mean_absolute_difference_in_changes_between_members_as_percent_of_their_mean_size": null}, "CCSD(T) against ωB97M-V": {"on_each_member's_sign": {"agree": 2, "disagree": 0}, "on_each_pair's_order": {"agree": 0, "disagree": 0, "too_close_to_tell": 1}, "mean_difference": 1.8, "mean_absolute_difference_as_percent_of_the_mean_size": 34.3, "mean_absolute_difference_in_changes_between_members_as_percent_of_their_mean_size": null}}}, {"quantity": "the product's shortest bond from the centre to that ligand, in Å", "methods_and_checks": ["B3LYP-D4 in C-PCM water, with no outer waters. Each species' form was chosen by ωB97M-V, allowing for outer waters, and so needn't be its lowest without them, or in another method."], "members": [{"member": "n = 1", "note": "In [Ag(C₂H₃O₂)(H₂O)₂].", "B3LYP-D4": 2.184}, {"member": "n = 2", "note": "In [Ag(C₂H₃O₂)₂]⁻.", "B3LYP-D4": 2.129}]}]}